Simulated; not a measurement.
{"formula": "BaWO4", "space_group": "I4_1/a", "property": "surface energy and band edges", "of": {"face": "(0 0 1)", "termination": "2 O, with BaW at 1.00 Å beneath it as cut"}, "method": {"name": "r²SCAN on a slab, with HSE06 for the band edges that are marked so", "program": "dft", "known_error": "In our tests on ten faces, ionisation energies were on average 0.4 eV off in HSE06 and 0.8 in r²SCAN, and up to 1.1 and 1.7 too low (MgO), and seven faces' affinities 0.3 and 0.4 eV off on average, and up to 0.9 and 1.2; the surface energy is untested."}, "notes": ["The band edges are the crystal's own, and leave out the face's states in the gap.", "The cut breaks 12.6 Ba–O (2.75 Å) bonds per nm², for the two new faces together.", "The slab is bare and stoichiometric. A learned potential (PET-OMat) chose its cut and starting positions, from which r²SCAN relaxed it, with its middle held. A reconstruction may have been missed.", "The values leave out spin–orbit coupling.", "The remaining notes are on the crystal's structure and ground state.", "In a wide-gap oxide of Ti, V, Nb, Ta, Mo or W, the gap in r²SCAN is typically 0 to 15% below the measured edge of absorption, by our tests."], "values": {"surface_energy_J_per_m2": 0.45, "ionisation_energy_eV": 7.35, "electron_affinity_eV": 2.1, "ionisation_energy_hse06_eV": 8.11, "electron_affinity_hse06_eV": 1.77, "gap_at_face_eV": 5.14, "filled_surface_states_above_valence_top_eV": 0.11, "tensile_surface_stress_averaged_over_directions_N_per_m": 0.8, "outer_atoms_move_out_from_slab_middle_A": {"O": -0.12}}, "structure": {"origin_choice": 2, "cell": {"a": 5.643, "c": 12.684}, "sites": [["Ba", "4a", 0, 0.25, 0.125], ["W", "4b", 0, 0.25, 0.625], ["O", "16f", 0.125, 0.0196, 0.7036]], "relaxed_in": "r²SCAN", "starting_structure": "a calculated one from the Materials Project", "slab": {"atoms": 36, "thickness_A": 19.0, "surface_cell": {"a": 5.64, "b": 5.64, "gamma": 90.0}}}, "ground_state": {"method": "r²SCAN", "program": "dft", "energy_above_hull_meV_per_atom": 0, "magnetic_order": "none"}, "run_times": {"this_property": ["The learned potential PET-OMat, first guess at the structure, which DFT may not use (12 atoms): 8 s on 4 vCPUs (AMD EPYC).", "The learned potential PET-OMat, screening and relaxations of candidate slabs, 3 runs (at most 128 atoms): from 79 s (1 face) to 12 min (14 faces) on 16 vCPUs (AMD EPYC), summing to 16 min.", "r²SCAN relaxation in a fixed cell, 6 runs (9 k-points, cell with vacuum): from 9 s (24 atoms, 6 steps) to 44 s (60 atoms, 5 steps) on 16 vCPUs (AMD EPYC), summing to 1.9 min.", "r²SCAN single point, 7 runs: from 7 s (12 atoms, 4×4×4 k-mesh) to 31 s (36 atoms, 4 k-points, cell with vacuum) on 4 vCPUs (AMD EPYC), summing to 1.8 min.", "r²SCAN single point, 5 runs (cell with vacuum): from 9 s (24 atoms, 12 k-points) to 17 s (36 atoms, 16 k-points) on 16 vCPUs, summing to 67 s.", "r²SCAN single point with band energies, 3 runs (cell with vacuum): from 19 s (36 atoms, 12 k-points, bands at 29 k-points) to 58 s (60 atoms, 9 k-points, bands at 20 k-points) on 16 vCPUs (AMD EPYC), summing to 1.9 min.", "r²SCAN single point with band energies (12 atoms, 32 k-points, bands at 1 k-point): 5 s on 4 vCPUs (AMD EPYC).", "HSE06 single point with band energies (12 atoms, 32 k-points, bands at 3 k-points): 11 s on 16 vCPUs (AMD EPYC).", "HSE06 single point, 3 runs (cell with vacuum): from 2.8 min (24 atoms, 9 k-points) to 8.5 min (36 atoms, 4 k-points) on 16 vCPUs (AMD EPYC), summing to 15 min.", "Together these used 9.6 vCPU-hours.", "These runs were for 3 cuts of its faces together."]}}